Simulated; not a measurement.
{"material": "monolayer ZrS₃ on NbSe₂", "family": "contacts to monolayer semiconductors", "design": {"channel": "ZrS3", "contact": "NbSe2", "face": null}, "system": "monolayer ZrS₃ on NbSe₂", "channel": "ZrS₃", "contact": "NbSe₂", "contact_structure": "2H", "contact_face": "(0001)", "method": "One unstrained sheet on a slab of the contact, relaxed in r²SCAN+rVV10 by our DFT code, with 0.1 eV of Gaussian smearing, from a structure that the learned potential PET-MAD had chosen and relaxed. The free sheet's HSE06 band edges, with spin–orbit shifts from r²SCAN in VASP, are placed by the electrostatic potential at the sheet's innermost atoms. The values are the cells' weighted mean.", "check_against_measurements": {"summary": "Against published spectra of 18 monolayers on clean conductors (such as those of Bruix et al.), hole barriers were 0.20 eV off (root mean square, and 0.64 at worst), and the change from one channel to another 0.13 eV off, while three monolayer transistors' electron barriers (Xing et al. and Liu et al.) were 0.16 to 0.63 eV under the calculated ones. The change from one contact to another is much less sure: in those spectra it was 0.23 eV off, no better than predicting no change (0.20), and in devices, mostly of thicker flakes that were calculated as one sheet, it was 0.34 eV off against 0.42, a gain that rests on one laboratory's series, with only 5 of 14 large calculated changes measured at half their size or more. One more measured contact gave no result, as its relaxation didn't settle. A later comparison, with one spectrum each of MoSSe, WSSe, PtTe₂, phosphorene, arsenene and PbI₂ (such as that of Sakano et al.), was worse: their hole barriers were 0.38 eV off (0.73 for phosphorene), and a change of channel 0.41 eV, against 0.73 for predicting none. Beyond those, only the dichalcogenides of Mo and W, PtSe₂, InSe and GaSe were compared. The other properties, the metallic compounds and most of the other contacts weren't.", "properties": {"electron barrier": {"bar": "missed, with an error of 0.23 eV in a change of contact in spectra, against 0.20 for predicting no change, though it met the bar in devices and, over all the spectra, for a change of channel", "least_change_taken_as_resolved": "0.45 eV"}, "hole barrier": {"bar": "missed, with an error of 0.23 eV in a change of contact in spectra, against 0.20 for predicting no change, though it met the bar in devices and, over all the spectra, for a change of channel", "least_change_taken_as_resolved": "0.45 eV"}}, "failed": {"a barrier's change between two contacts, against spectra": "an error in a change of 0.23 eV, against a bar of 0.40 and 0.20 for predicting no change, though it beat that against devices"}}, "limits": "This is an ideal, clean and static contact to an undoped sheet, unlike a metal that is evaporated straight onto one. The free sheet's edges are moved rigidly, which leaves out the contact's screening of the gap and the mixing of their states. Barriers read from transistors can be far lower. Only pure Fe, Co and Ni have spin, and no charge density wave is looked for, though a contact's free top layer can relax into one. The sheet can shift one thin slab's work function by up to about 0.3 eV.", "definitions": "The electron barrier is the sheet's conduction edge less the Fermi level, and the hole barrier the Fermi level less its valence edge. The spacing is between the two facing planes of atoms. The work of separation parts the two without letting either relax.", "free_sheet": {"structure": "ZrSe₃ type", "lattice_A": [3.635, 5.155], "ionisation_energy_eV": 6.634, "electron_affinity_eV": 4.61}, "values": {"electron_barrier_eV": 1.056, "hole_barrier_eV": 0.968, "work_function_of_slab_underside_eV": 5.779, "vacuum_level_change_on_adding_sheet_eV": -0.118, "rigid_work_of_separation_J_per_m2": 0.282, "spacing_between_outer_planes_A": 3.353}, "cells": [{"contact_thickness": "2 layers", "contact_strains": [0.009, -0.0085], "area_A2": 187.36, "weight": 1, "values": {"electron_barrier_eV": 1.056, "hole_barrier_eV": 0.968, "work_function_of_slab_underside_eV": 5.779, "vacuum_level_change_on_adding_sheet_eV": -0.118, "rigid_work_of_separation_J_per_m2": 0.282, "spacing_between_outer_planes_A": 3.353}, "largest_force_eV_per_A": 0.039, "structure_from_learned_potential": {"cell_A": [[0.0, 10.31, 0.0], [-18.173, 0.0, 0.0], [0.0, 0.0, 33.106]], "symbols": ["Zr", "Zr", "S", "S", "S", "S", "S", "S", "Zr", "Zr", "S", "S", "S", "S", "S", "S", "Zr", "Zr", "S", "S", "S", "S", "S", "S", "Zr", "Zr", "S", "S", "S", "S", "S", "S", "Zr", "Zr", "S", "S", "S", "S", "S", "S", "Zr", "Zr", "S", "S", "S", "S", "S", "S", "Zr", "Zr", "S", "S", "S", "S", "S", "S", "Zr", "Zr", "S", "S", "S", "S", "S", "S", "Zr", "Zr", "S", "S", "S", "S", "S", "S", "Zr", "Zr", "S", "S", "S", "S", "S", "S", "Se", "Se", "Se", "Se", "Se", "Se", "Se", "Se", "Se", "Se", "Se", "Se", "Se", "Se", "Se", "Se", "Se", "Se", "Nb", "Nb", "Nb", "Nb", "Nb", "Nb", "Nb", "Nb", "Nb", "Nb", "Nb", "Nb", "Nb", "Nb", "Nb", "Nb", "Nb", "Nb", "Se", "Se", "Se", "Se", "Se", "Se", "Se", "Se", "Se", "Se", "Se", "Se", "Se", "Se", "Se", "Se", "Se", "Se", "Se", "Se", "Se", "Se", "Se", "Se", "Se", "Se", "Se", "Se", "Se", "Se", "Se", "Se", "Se", "Se", "Se", "Se", "Nb", "Nb", "Nb", "Nb", "Nb", "Nb", "Nb", "Nb", "Nb", "Nb", "Nb", "Nb", "Nb", "Nb", "Nb", "Nb", "Nb", "Nb", "Se", "Se", "Se", "Se", "Se", "Se", "Se", "Se", "Se", "Se", "Se", "Se", "Se", "Se", "Se", "Se", "Se", "Se"], "positions_A": [[-26.307, 6.923, 24.528], [-24.49, 9.504, 21.744], [-26.294, 8.467, 20.166], [-24.492, 7.952, 26.106], [-26.312, 10.53, 20.161], [-24.49, 11.043, 26.104], [-26.305, 9.5, 23.61], [-24.49, 12.079, 22.656], [-26.306, 12.078, 24.529], [-24.49, 14.656, 21.744], [-26.305, 13.635, 20.152], [-24.492, 13.107, 26.106], [-26.302, 15.698, 20.178], [-24.49, 16.198, 26.104], [-26.305, 14.655, 23.61], [-24.488, 17.234, 22.658], [-22.673, 6.923, 24.528], [-20.861, 9.501, 21.744], [-22.678, 8.47, 20.16], [-20.858, 7.952, 26.106], [-22.675, 10.534, 20.162], [-20.856, 11.044, 26.104], [-22.673, 9.5, 23.61], [-20.859, 12.079, 22.658], [-22.674, 12.078, 24.529], [-20.861, 14.658, 21.745], [-22.666, 13.629, 20.154], [-20.858, 13.107, 26.106], [-22.685, 15.692, 20.168], [-20.856, 16.198, 26.104], [-22.673, 14.655, 23.611], [-20.855, 17.234, 22.656], [-19.039, 6.923, 24.529], [-17.228, 9.503, 21.745], [-19.04, 8.482, 20.147], [-17.223, 7.952, 26.105], [-19.056, 10.545, 20.182], [-17.222, 11.044, 26.104], [-19.041, 9.5, 23.609], [-17.22, 12.078, 22.658], [-19.039, 12.078, 24.527], [-17.227, 14.656, 21.744], [-19.049, 13.617, 20.174], [-17.224, 13.107, 26.105], [-19.048, 15.68, 20.156], [-17.221, 16.198, 26.104], [-19.04, 14.655, 23.609], [-17.226, 17.233, 22.658], [-15.404, 6.923, 24.527], [-13.588, 9.502, 21.746], [-15.406, 8.458, 20.184], [-13.589, 7.952, 26.105], [-15.414, 10.522, 20.157], [-13.586, 11.044, 26.104], [-15.405, 9.5, 23.608], [-13.589, 12.078, 22.658], [-15.404, 12.078, 24.53], [-13.588, 14.656, 21.745], [-15.405, 13.639, 20.148], [-13.588, 13.107, 26.105], [-15.414, 15.704, 20.19], [-13.587, 16.198, 26.103], [-15.405, 14.654, 23.608], [-13.583, 17.233, 22.659], [-11.768, 6.923, 24.53], [-9.949, 9.501, 21.745], [-11.764, 8.482, 20.151], [-9.953, 7.952, 26.106], [-11.768, 10.548, 20.188], [-9.952, 11.043, 26.103], [-11.767, 9.5, 23.609], [-9.947, 12.079, 22.658], [-11.768, 12.078, 24.528], [-9.949, 14.658, 21.746], [-11.76, 13.614, 20.182], [-9.953, 13.107, 26.105], [-11.772, 15.678, 20.16], [-9.951, 16.198, 26.104], [-11.768, 14.654, 23.609], [-9.951, 17.234, 22.658], [-15.138, 8.574, 16.658], [-15.137, 5.141, 16.658], [-12.142, 6.858, 16.677], [-9.144, 8.57, 16.738], [-15.133, 1.704, 16.666], [-12.15, 3.417, 16.67], [-9.143, 5.141, 16.739], [-6.088, 6.856, 16.801], [-3.021, 8.573, 16.781], [-12.149, -0.015, 16.67], [-9.134, 1.701, 16.747], [-6.093, 3.416, 16.796], [-3.02, 5.141, 16.781], [0.027, 6.858, 16.72], [-6.093, -0.015, 16.796], [-3.016, 1.703, 16.789], [0.028, 3.42, 16.714], [0.028, -0.013, 16.714], [-14.129, 6.86, 14.989], [-14.14, 3.426, 14.986], [-11.113, 5.135, 15.022], [-8.073, 6.859, 15.1], [-14.14, -0.017, 14.988], [-11.099, 1.704, 15.026], [-8.085, 3.428, 15.102], [-5.052, 5.133, 15.143], [-2.013, 6.86, 15.098], [-11.113, 8.582, 15.021], [-8.086, -0.022, 15.102], [-5.04, 1.703, 15.142], [-2.021, 3.426, 15.101], [-17.17, 5.138, 15.027], [-5.053, 8.581, 15.141], [-2.021, -0.019, 15.102], [-17.159, 1.706, 15.027], [-17.17, 8.581, 15.026], [-15.171, 8.575, 13.342], [-15.171, 5.144, 13.342], [-12.11, 6.858, 13.35], [-9.063, 8.574, 13.412], [-15.168, 1.704, 13.341], [-12.112, 3.418, 13.351], [-9.063, 5.142, 13.413], [-6.045, 6.855, 13.467], [-3.052, 8.575, 13.452], [-12.113, -0.011, 13.351], [-9.058, 1.704, 13.415], [-6.049, 3.417, 13.469], [-3.052, 5.139, 13.452], [-0.037, 6.859, 13.386], [-6.05, -0.015, 13.469], [-3.048, 1.701, 13.453], [-0.039, 3.421, 13.388], [-0.039, -0.012, 13.388], [-13.125, 8.591, 10.326], [-13.125, 5.155, 10.326], [-10.096, 6.873, 10.326], [-7.067, 8.591, 10.326], [-13.125, 1.718, 10.326], [-10.096, 3.436, 10.326], [-7.067, 5.155, 10.326], [-4.038, 6.873, 10.326], [-1.01, 8.591, 10.326], [-10.096, 10.31, 10.326], [-7.067, 1.718, 10.326], [-4.038, 3.436, 10.326], [-1.01, 5.155, 10.326], [-16.154, 6.873, 10.326], [-4.038, 10.31, 10.326], [-1.01, 1.718, 10.326], [-16.154, 3.436, 10.326], [-16.154, 10.31, 10.326], [-14.135, 6.873, 8.671], [-14.135, 3.436, 8.671], [-11.106, 5.155, 8.671], [-8.077, 6.873, 8.671], [-14.135, 0.0, 8.671], [-11.106, 1.718, 8.671], [-8.077, 3.436, 8.671], [-5.048, 5.155, 8.671], [-2.019, 6.873, 8.671], [-11.106, 8.591, 8.671], [-8.077, 0.0, 8.671], [-5.048, 1.718, 8.671], [-2.019, 3.436, 8.671], [-17.164, 5.155, 8.671], [-5.048, 8.591, 8.671], [-2.019, 0.0, 8.671], [-17.164, 1.718, 8.671], [-17.164, 8.591, 8.671], [-13.125, 8.591, 7.0], [-13.125, 5.155, 7.0], [-10.096, 6.873, 7.0], [-7.067, 8.591, 7.0], [-13.125, 1.718, 7.0], [-10.096, 3.436, 7.0], [-7.067, 5.155, 7.0], [-4.038, 6.873, 7.0], [-1.01, 8.591, 7.0], [-10.096, 10.31, 7.0], [-7.067, 1.718, 7.0], [-4.038, 3.436, 7.0], [-1.01, 5.155, 7.0], [-16.154, 6.873, 7.0], [-4.038, 10.31, 7.0], [-1.01, 1.718, 7.0], [-16.154, 3.436, 7.0], [-16.154, 10.31, 7.0]]}, "structure_after_dft": {"cell_A": [[0.0, 10.31, 0.0], [-18.173, 0.0, 0.0], [0.0, 0.0, 33.106]], "symbols": ["Zr", "Zr", "S", "S", "S", "S", "S", "S", "Zr", "Zr", "S", "S", "S", "S", "S", "S", "Zr", "Zr", "S", "S", "S", "S", "S", "S", "Zr", "Zr", "S", "S", "S", "S", "S", "S", "Zr", "Zr", "S", "S", "S", "S", "S", "S", "Zr", "Zr", "S", "S", "S", "S", "S", "S", "Zr", "Zr", "S", "S", "S", "S", "S", "S", "Zr", "Zr", "S", "S", "S", "S", "S", "S", "Zr", "Zr", "S", "S", "S", "S", "S", "S", "Zr", "Zr", "S", "S", "S", "S", "S", "S", "Se", "Se", "Se", "Se", "Se", "Se", "Se", "Se", "Se", "Se", "Se", "Se", "Se", "Se", "Se", "Se", "Se", "Se", "Nb", "Nb", "Nb", "Nb", "Nb", "Nb", "Nb", "Nb", "Nb", "Nb", "Nb", "Nb", "Nb", "Nb", "Nb", "Nb", "Nb", "Nb", "Se", "Se", "Se", "Se", "Se", "Se", "Se", "Se", "Se", "Se", "Se", "Se", "Se", "Se", "Se", "Se", "Se", "Se", "Se", "Se", "Se", "Se", "Se", "Se", "Se", "Se", "Se", "Se", "Se", "Se", "Se", "Se", "Se", "Se", "Se", "Se", "Nb", "Nb", "Nb", "Nb", "Nb", "Nb", "Nb", "Nb", "Nb", "Nb", "Nb", "Nb", "Nb", "Nb", "Nb", "Nb", "Nb", "Nb", "Se", "Se", "Se", "Se", "Se", "Se", "Se", "Se", "Se", "Se", "Se", "Se", "Se", "Se", "Se", "Se", "Se", "Se"], "positions_A": [[-26.306, 6.924, 24.451], [-24.486, 9.506, 21.69], [-26.288, 8.454, 20.138], [-24.49, 7.959, 26.022], [-26.306, 10.524, 20.102], [-24.489, 11.043, 26.024], [-26.305, 9.502, 23.559], [-24.489, 12.079, 22.582], [-26.306, 12.078, 24.455], [-24.486, 14.651, 21.689], [-26.307, 13.632, 20.102], [-24.489, 13.114, 26.025], [-26.29, 15.702, 20.136], [-24.49, 16.198, 26.023], [-26.304, 14.654, 23.558], [-24.486, 17.233, 22.586], [-22.672, 6.924, 24.454], [-20.858, 9.496, 21.687], [-22.684, 8.463, 20.12], [-20.854, 7.959, 26.023], [-22.664, 10.533, 20.112], [-20.852, 11.044, 26.021], [-22.671, 9.501, 23.56], [-20.86, 12.078, 22.584], [-22.672, 12.079, 24.454], [-20.858, 14.661, 21.688], [-22.662, 13.623, 20.112], [-20.852, 13.114, 26.02], [-22.682, 15.693, 20.118], [-20.854, 16.198, 26.023], [-22.672, 14.656, 23.56], [-20.855, 17.233, 22.581], [-19.038, 6.924, 24.452], [-17.224, 9.502, 21.683], [-19.039, 8.478, 20.095], [-17.217, 7.959, 26.016], [-19.054, 10.549, 20.136], [-17.221, 11.043, 26.018], [-19.038, 9.5, 23.554], [-17.218, 12.078, 22.577], [-19.038, 12.078, 24.447], [-17.224, 14.654, 21.682], [-19.056, 13.607, 20.138], [-17.221, 13.114, 26.018], [-19.04, 15.678, 20.095], [-17.217, 16.198, 26.016], [-19.037, 14.657, 23.554], [-17.227, 17.233, 22.578], [-15.403, 6.924, 24.442], [-13.586, 9.501, 21.682], [-15.409, 8.448, 20.143], [-13.589, 7.959, 26.016], [-15.407, 10.517, 20.089], [-13.584, 11.043, 26.016], [-15.404, 9.503, 23.551], [-13.591, 12.078, 22.577], [-15.404, 12.078, 24.45], [-13.586, 14.655, 21.682], [-15.406, 13.638, 20.087], [-13.584, 13.114, 26.016], [-15.408, 15.708, 20.14], [-13.589, 16.198, 26.016], [-15.404, 14.654, 23.55], [-13.58, 17.233, 22.577], [-11.768, 6.924, 24.451], [-9.945, 9.498, 21.687], [-11.764, 8.484, 20.092], [-9.951, 7.959, 26.02], [-11.759, 10.554, 20.146], [-9.954, 11.043, 26.019], [-11.768, 9.499, 23.552], [-9.943, 12.078, 22.582], [-11.768, 12.078, 24.445], [-9.945, 14.658, 21.688], [-11.758, 13.601, 20.15], [-9.954, 13.114, 26.019], [-11.764, 15.671, 20.093], [-9.951, 16.198, 26.02], [-11.769, 14.658, 23.553], [-9.952, 17.233, 22.58], [-15.086, 8.602, 16.65], [-15.084, 5.152, 16.65], [-12.096, 6.878, 16.742], [-9.11, 8.591, 16.797], [-15.119, 1.723, 16.708], [-12.09, 3.473, 16.707], [-9.11, 5.165, 16.797], [-6.088, 6.878, 16.845], [-2.963, 8.629, 16.834], [-12.091, -0.028, 16.707], [-9.102, 1.723, 16.727], [-6.05, 3.449, 16.791], [-2.961, 5.126, 16.833], [0.064, 6.878, 16.718], [-6.05, -0.003, 16.792], [-2.962, 1.723, 16.874], [0.072, 3.441, 16.79], [0.072, 0.004, 16.791], [-14.017, 6.878, 15.014], [-14.046, 3.357, 15.012], [-11.047, 5.216, 15.046], [-8.094, 6.878, 15.127], [-14.047, 0.087, 15.012], [-11.17, 1.722, 15.054], [-8.078, 3.51, 15.125], [-4.959, 5.244, 15.18], [-2.079, 6.88, 15.146], [-11.047, 8.539, 15.045], [-8.076, -0.065, 15.126], [-4.926, 1.723, 15.189], [-1.95, 3.382, 15.142], [-17.156, 5.098, 15.062], [-4.96, 8.512, 15.18], [-1.948, 0.062, 15.143], [-17.177, 1.721, 15.073], [-17.156, 8.659, 15.062], [-15.126, 8.599, 13.414], [-15.125, 5.155, 13.414], [-12.059, 6.877, 13.339], [-9.028, 8.59, 13.409], [-15.173, 1.722, 13.37], [-12.052, 3.47, 13.372], [-9.028, 5.165, 13.41], [-6.04, 6.877, 13.496], [-2.996, 8.626, 13.491], [-12.054, -0.025, 13.372], [-9.034, 1.722, 13.489], [-5.999, 3.444, 13.551], [-2.995, 5.13, 13.492], [-0.009, 6.877, 13.475], [-5.999, 0.002, 13.551], [-3.004, 1.723, 13.461], [-0.005, 3.434, 13.404], [-0.006, 0.012, 13.402], [-13.125, 8.591, 10.395], [-13.125, 5.155, 10.395], [-10.096, 6.873, 10.395], [-7.067, 8.591, 10.395], [-13.125, 1.718, 10.395], [-10.096, 3.436, 10.395], [-7.067, 5.155, 10.395], [-4.038, 6.873, 10.395], [-1.01, 8.591, 10.395], [-10.096, 10.31, 10.395], [-7.067, 1.718, 10.395], [-4.038, 3.436, 10.395], [-1.01, 5.155, 10.395], [-16.154, 6.873, 10.395], [-4.038, 10.31, 10.395], [-1.01, 1.718, 10.395], [-16.154, 3.436, 10.395], [-16.154, 10.31, 10.395], [-14.135, 6.873, 8.74], [-14.135, 3.436, 8.74], [-11.106, 5.155, 8.74], [-8.077, 6.873, 8.74], [-14.135, 0.0, 8.74], [-11.106, 1.718, 8.74], [-8.077, 3.436, 8.74], [-5.048, 5.155, 8.74], [-2.019, 6.873, 8.74], [-11.106, 8.591, 8.74], [-8.077, 0.0, 8.74], [-5.048, 1.718, 8.74], [-2.019, 3.436, 8.74], [-17.164, 5.155, 8.74], [-5.048, 8.591, 8.74], [-2.019, 0.0, 8.74], [-17.164, 1.718, 8.74], [-17.164, 8.591, 8.74], [-13.125, 8.591, 7.07], [-13.125, 5.155, 7.07], [-10.096, 6.873, 7.07], [-7.067, 8.591, 7.07], [-13.125, 1.718, 7.07], [-10.096, 3.436, 7.07], [-7.067, 5.155, 7.07], [-4.038, 6.873, 7.07], [-1.01, 8.591, 7.07], [-10.096, 10.31, 7.07], [-7.067, 1.718, 7.07], [-4.038, 3.436, 7.07], [-1.01, 5.155, 7.07], [-16.154, 6.873, 7.07], [-4.038, 10.31, 7.07], [-1.01, 1.718, 7.07], [-16.154, 3.436, 7.07], [-16.154, 10.31, 7.07]]}}], "notes_on_the_results": {"notes": ["the contact's top layer has distorted, by up to 0.13 Å, as in a charge density wave that fits this cell or by the sheet's pull, while the slab's bottom was held flat, so the barriers and the step in the vacuum level include any change that this makes in the contact"]}, "run_times": ["starting structure from the learned potential PET-MAD (188 atoms): 44 s on 16 vCPUs (Intel Xeon).", "r²SCAN+rVV10 relaxation in our DFT code, 2 runs (188 atoms): 3,260 to 5,692 s each on 60 vCPUs (AMD EPYC).", "r²SCAN+rVV10 single point in our DFT code (188 atoms): 307 s on 60 vCPUs (AMD EPYC).", "r²SCAN+rVV10 single points on the whole and its two parts in our DFT code (188 atoms): 405 s on 60 vCPUs (AMD EPYC)."]}